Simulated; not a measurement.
{"formula": "ScNi4Cu2", "space_group": "I4/mmm", "property": "plasma frequency and Fermi velocity", "method": {"name": "r²SCAN", "program": "The DFT code and BoltzTraP2 26.3.1", "known_error": "In our tests on 28 metals, its plasma frequencies missed the measured ones by 13% in the median and were mostly too high, most of all in the magnets Fe and FeSn, at 1.7 and 2.6 times the measured."}, "notes": ["BoltzTraP2 interpolated the bands from 574 irreducible k-points. The sums over the Fermi surface are at 300 K, without spin–orbit coupling. The plasma frequency is Drude's, unscreened. All electrons are taken to have one mean free path λ, which isn't calculated. Correlations that make electrons heavier are left out."], "structure": {"cell": {"a": 6.016, "c": 4.713}, "sites": [["Sc", "2a", 0, 0, 0], ["Ni", "8h", 0.3044, 0.3044, 0], ["Cu", "4d", 0, 0.5, 0.25]], "relaxed_in": "r²SCAN", "starting_structure": "a calculated one from the Alexandria database"}, "values": {"plasma_frequency_eV": 3.25, "rms_fermi_velocity_1e5_m_per_s": 2.94, "resistivity_times_mean_free_path_1e-16_ohm_m2": 14.8, "lowest_plasma_frequency_eV": 3.06, "highest_plasma_frequency_eV": 3.62, "resistivity_times_mean_free_path_along_best_axis_1e-16_ohm_m2": 12.0, "resistivity_times_mean_free_path_along_worst_axis_1e-16_ohm_m2": 16.8}, "ground_state": {"method": "r²SCAN", "program": "dft", "energy_above_hull_meV_per_atom": 109, "magnetic_order": "none"}, "notes_on_the_results": {"notes": ["The plasma frequency is 3.06 eV in the ab plane and 3.62 along c, with a root mean square of 3.25. On their own k-mesh, these sums have 0.57 states per eV and atom at the Fermi level.", "The resistivity times λ is 16.8 × 10⁻¹⁶ Ω m² in the ab plane and 12.0 along c, with a harmonic mean of 14.8."]}, "run_times": {"this_property": ["r²SCAN single point with band energies, 4 runs (7 atoms, 500 k-points): from 18 s (bands at 94 k-points) to 40 s (bands at 320 k-points) on 4 vCPUs (Intel Xeon), summing to 1.9 min.", "r²SCAN single point with band energies (7 atoms, 500 k-points, bands at 574 k-points): 8 s on 16 vCPUs (Intel Xeon).", "BoltzTraP2, band interpolation and Boltzmann transport, 3 runs (7 atoms, 9 bands): from 6 s (94 irreducible k-points) to 11 s (574 irreducible k-points) on 4 vCPUs (AMD EPYC), summing to 25 s.", "Together these used 12 vCPU-minutes."]}}